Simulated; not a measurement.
{"formula": "CmCd3P3", "space_group": "P6_3/mmc", "property": "band gap", "method": {"name": "HSE06, without phonons or spin–orbit coupling, but for the values that name the coupling", "program": "dft", "known_error": "We have no test on such magnets, and in our tests on four magnetic dioxides of actinides HSE06 missed the measured gap by 0.3 eV on average."}, "notes": ["Whether the gap is direct is judged in the zone of the magnetic cell, which is twice as large as the crystal's primitive cell and folds its bands.", "That is with the moments along c, and is only an estimate, since a magnet's band edges may be other states in the two methods.", "The remaining notes are on the crystal's structure and ground state.", "Nearly all the compounds of Cm from which the hull is built are copies of like elements' compounds, so a missing competing phase is likelier than usual.", "r²SCAN can choose the wrong magnetic order, or give one to a crystal that really has none."], "values": {"band_gap_eV": 1.15, "gap_type": "indirect, but nearly direct", "least_direct_gap_eV": 1.17, "band_gap_with_spin_orbit_eV": 1.13}, "structure": {"cell": {"a": 4.26, "c": 21.01}, "sites": [["Cm", "2a", 0, 0, 0], ["Cd", "2c", "1/3", "2/3", 0.25], ["Cd", "4f", "1/3", "2/3", 0.6265], ["P", "2d", "1/3", "2/3", 0.75], ["P", "4f", "1/3", "2/3", 0.0759]], "relaxed_in": "r²SCAN", "starting_structure": "a guess, made by putting other elements into another crystal's structure, with its cell estimated from like compounds, by learned potentials and a fit to DFT's volumes"}, "ground_state": {"method": "r²SCAN", "program": "dft", "energy_above_hull_meV_per_atom": 0, "band_gap_eV": 0.76, "band_gap_with_spin_orbit_eV": 0.75, "magnetic_order": "antiferromagnetic"}, "notes_on_the_results": {"notes": ["The gap with spin–orbit coupling is HSE06's, less the 0.02 eV that the coupling takes from the gap in r²SCAN on this structure."]}, "run_times": {"this_property": ["HSE06 single point with band energies, 2 runs (28 atoms, 15 k-points, bands at 9 k-points, spin-polarised): 19 to 20 min each on 32 vCPUs (Intel Xeon).", "PBEsol+U single point, 2 runs (28 atoms, 6 k-points, spin-polarised): 37 to 49 s each on 4 vCPUs (Intel Xeon).", "PBEsol+U search for the lowest filling of the orbitals (28 atoms, 6 k-points, spin-polarised, light settings): 37 s on 4 vCPUs (Intel Xeon).", "Together these used 21 vCPU-hours."]}}